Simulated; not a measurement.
{"formula": "NaCaB5O6(OH)6·5H2O", "space_group": "P-1", "property": "the elastic constants, and the bulk, shear and Young's moduli", "method": {"name": "small strains, starting from the crystal as relaxed in MS2", "program": "VASP 6.6.1", "run_in": "MS2", "as_run": ["VASP strained the relaxed crystal, in MS2."], "in_general": "The cell is strained slightly along each independent direction, its atoms are relaxed, and the elastic constants are read from the stresses, in the ground state's own method and magnetic order. The moduli are Hill's means for a dense polycrystal at 0 K. They say how a perfect crystal gives at first, and nothing of when it yields or breaks. Our DFT code, VASP or ABINIT gives the forces and stresses, and our own scripts fit the constants to them. Outside our DFT code they also relax the atoms, and they correct VASP's stress for its cutoff."}, "notes": ["VASP strained the relaxed crystal, in MS2."], "structure": {"cell": {"a": 6.667, "b": 8.812, "c": 12.853, "alpha": 105.32, "beta": 90.4, "gamma": 109.3}, "sites": [["Na", "2i", 0.2454, 0.4759, 0.0016], ["Ca", "2i", 0.306, 0.1408, 0.5261], ["H", "2i", 0.0312, 0.7875, 0.5502], ["H", "2i", 0.0888, 0.5756, 0.8408], ["H", "2i", 0.0735, 0.0821, 0.7089], ["H", "2i", 0.0947, 0.1028, 0.9189], ["H", "2i", 0.1241, 0.1465, 0.1136], ["H", "2i", 0.1123, 0.3908, 0.3203], ["H", "2i", 0.1444, 0.8221, 0.8145], ["H", "2i", 0.1926, 0.4317, 0.6307], ["H", "2i", 0.2991, 0.0729, 0.7289], ["H", "2i", 0.3294, 0.1886, 0.9715], ["H", "2i", 0.2836, 0.5804, 0.4709], ["H", "2i", 0.325, 0.8057, 0.0888], ["H", "2i", 0.3312, 0.7955, 0.9641], ["H", "2i", 0.4357, 0.5317, 0.6413], ["H", "2i", 0.3979, 0.3628, 0.8044], ["H", "2i", 0.4938, 0.4459, 0.1782], ["B", "2i", 0.0997, 0.655, 0.2282], ["B", "2i", 0.2157, 0.7658, 0.4247], ["B", "2i", 0.2123, 0.1889, 0.2756], ["B", "2i", 0.3287, 0.9516, 0.2996], ["B", "2i", 0.4326, 0.8239, 0.7696], ["O", "2i", 0.0021, 0.4774, 0.8624], ["O", "2i", 0.0606, 0.1106, 0.1751], ["O", "2i", 0.0725, 0.8413, 0.4924], ["O", "2i", 0.0882, 0.6295, 0.3285], ["O", "2i", 0.1534, 0.3171, 0.3529], ["O", "2i", 0.1849, 0.192, 0.9802], ["O", "2i", 0.2052, 0.8037, 0.2097], ["O", "2i", 0.2103, 0.0664, 0.3328], ["O", "2i", 0.226, 0.1443, 0.7106], ["O", "2i", 0.2468, 0.7619, 0.8156], ["O", "2i", 0.3259, 0.4274, 0.6018], ["O", "2i", 0.3314, 0.7012, 0.489], ["O", "2i", 0.3769, 0.9004, 0.393], ["O", "2i", 0.3904, 0.7687, 0.0232], ["O", "2i", 0.4299, 0.2631, 0.2414], ["O", "2i", 0.4699, 0.9678, 0.7417], ["O", "2i", 0.4819, 0.4665, 0.8582]], "relaxed_in": "MS2", "starting_structure": "a measured one from the Crystallography Open Database"}, "values": {"bulk_modulus_in_GPa": 35, "shear_modulus_in_GPa": 17, "Young's_modulus_in_GPa": 44}, "notes_on_the_results": {"notes": ["Elastic constants in GPa (atoms relaxed under strains of about 1%, x along a and y in the plane of a and b): C₁₁ = 72.4, C₁₂ = 17.2, C₁₃ = 18.5, C₂₂ = 73.8, C₂₃ = 23.4, C₃₃ = 62.3, C₄₄ = 17.3, C₅₅ = 13.5, C₆₆ = 11.5, C₁₄ = 2.0, C₁₅ = 0.3, C₁₆ = 2.9, C₂₄ = −4.0, C₂₅ = 1.1, C₂₆ = 6.6, C₃₄ = 0.5, C₃₅ = −0.5, C₃₆ = 4.2, C₄₅ = 3.7, C₄₆ = 1.7, C₅₆ = −0.7.", "A polycrystal, by Hill's mean: bulk modulus 35.3 GPa, shear modulus 16.9 GPa, Young's modulus 43.7 GPa, Poisson's ratio 0.29."]}, "run_times": {"this_calculation": ["The learned potential PET-OMat, finite-difference Hessian to precondition DFT's relaxation, 13 runs (80 atoms): 45 to 72 s each on 4 vCPUs, summing to 15 min.", "VASP, MS2 relaxation in a fixed cell for the elastic constants, 13 runs (80 atoms, 30 k-points): from 38 min (4 steps) to 3.2 h (20 steps) on 32 vCPUs, summing to 20 h.", "Together these used 640 vCPU-hours."]}}